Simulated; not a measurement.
{"formula": "Ca2LaPaN4", "space_group": "P2/m", "property": "orbital make-up of the electronic states", "method": {"name": "r²SCAN, with Löwdin's projections of the states", "program": "our DFT code", "known_error": "In our tests on 61 crystals, our DFT code and VASP agreed within 0.05 eV on a centre and 1 point on a share nine times in ten, but another choice of orbitals often changes a share by 10 to 60% of itself, and typically moves a centre by 0.1 eV, or by 0.3 for an early metal's d and 0.7 for a metal's p."}, "notes": ["Our DFT code projects the states on free atoms' orbitals, made orthogonal by Löwdin's method, and our own script averages over energy, so counts and shares are approximate.", "A shell's centre is the mean energy of the middle 80% of its filled states, over all its element's atoms, and its marks are the means around their 10% and 90% points. Its count includes its share of the bonds, so a formally empty shell has one too.", "What a shell has below the lowest energy that is counted, as in the 2s bands of N, O and F, is left out, so its count can be short.", "Energies are from the valence-band top, and states are counted down to −12 eV. A shell may have gaps between its marks, so its centre is a mean and needn't be a level. Weight in a distant band can pull a mark far out, and the centre too.", "In reality the 5f states of Pa are much changed by spin–orbit coupling and by correlation, which are left out, so their figures are only a rough guide.", "The shares of the highest filled and the lowest empty state are means over any states that are degenerate with them. Those within 0.3 eV can differ, since a flatter band nearby can outweigh that state.", "The rest of the states lies in shells that aren't named, such as most elements' outer s, or in no orbital, as between the atoms. Most metals' empty p shells aren't projected on, so their neighbours' counts and shares take in part of that weight.", "The empty d shell of Ca is projected on for the shares, and not for the counts.", "The d shells of Ca, La and Pa are wide enough to take in part of the neighbours' states, so their weight in the filled states can be too high.", "The f shell of La is empty in the free atom, so its count is mixed in from other states, and its weight in the filled states depends much on the projection.", "The remaining notes are on the crystal's structure and ground state.", "Few compounds of Pa have been made, so a missing competing phase is likelier than usual.", "The gap in r²SCAN is typically 20 to 30% too narrow, by our tests.", "With spin–orbit coupling a gap in r²SCAN is usually too narrow, so it needn't be nearer the real one than the gap without."], "structure": {"cell": {"a": 6.102, "b": 3.615, "c": 6.298, "beta": 110.22}, "sites": [["Ca", "1a", 0, 0, 0], ["Ca", "1f", 0, 0.5, 0.5], ["La", "1e", 0.5, 0.5, 0], ["Pa", "1g", 0.5, 0, 0.5], ["N", "2m", 0.2819, 0, 0.7235], ["N", "2n", 0.2745, 0.5, 0.274]], "relaxed_in": "r²SCAN", "starting_structure": "a calculated one from the Alexandria database"}, "values": {"filled_shells": {"La 5d": {"electrons_per_atom": 1.6, "centre_eV": -1.75, "lower_mark_eV": -6.1, "upper_mark_eV": -0.6}, "La 4f": {"electrons_per_atom": 0.2, "centre_eV": -1.04, "lower_mark_eV": -4.7, "upper_mark_eV": -0.2}, "Pa 6d": {"electrons_per_atom": 2.1, "centre_eV": -2.12, "lower_mark_eV": -5.0, "upper_mark_eV": -0.9}, "Pa 5f": {"electrons_per_atom": 1.6, "centre_eV": -1.08, "lower_mark_eV": -4.1, "upper_mark_eV": -0.4}, "N 2p": {"electrons_per_atom": 4.2, "centre_eV": -1.35, "lower_mark_eV": -2.6, "upper_mark_eV": -0.3}}, "shares_within_0.3_eV_of_the_valence_band_top_percent": {"N 2p": 74, "Ca 3d": 8, "Pa 5f": 5, "La 5d": 2, "La 4f": 2, "Pa 6d": 1, "the rest": 8}, "shares_within_0.3_eV_of_the_conduction_band_bottom_percent": {"Ca 3d": 45, "La 5d": 24, "Pa 6d": 17, "Pa 5f": 6, "N 2p": 4, "La 4f": 1, "the rest": 3}, "shares_of_the_highest_filled_state_percent": {"N 2p": 70, "Ca 3d": 14, "Pa 5f": 4, "La 4f": 1, "the rest": 13}, "shares_of_the_lowest_empty_state_percent": {"Ca 3d": 46, "Pa 6d": 25, "La 5d": 23, "N 2p": 4, "the rest": 2}}, "ground_state": {"method": "r²SCAN", "program": "our DFT code", "energy_above_hull_meV_per_atom": 53, "magnetic_order": "none"}, "run_times": {"this_property": ["Our DFT code, r²SCAN single point with density of states, 2 runs (8 atoms, 175 k-points, 1,500-point k-mesh for the density of states): 19 to 24 s each on 16 vCPUs (Intel Xeon).", "Of these, the runs added for the analysis of the shells (methods run: r²SCAN) used 6.4 vCPU-minutes.", "Of these, the runs added for the analysis of the band edges (methods run: r²SCAN) used 5.1 vCPU-minutes.", "A calculation may also rest on runs that weren't added for it."]}}